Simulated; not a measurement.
{"formula": "Ti4MoCo3", "space_group": "P4/mmm", "property": "electric field gradients and quadrupole couplings", "method": {"name": "r²SCAN", "program": "dft", "known_error": "In our tests on 74 crystals, none a known magnet or with a U, 83 quadrupole couplings lay typically 10% from the measured ones, but small ones can be far off, and in four salts with nearly degenerate d orbitals Fe's Mössbauer splittings were mostly 1.6 to 3 times too large."}, "notes": ["The gradients are for atoms at rest. Vzz is the tensor's principal value of largest size. A coupling is the size of eQVzz/h, for the isotope's tabulated quadrupole moment Q (Stone, IAEA, INDC(NDS)-0833, 2021). A site's number counts its element's sites in the structure's order.", "The gradients are those of the magnetic state, whose order, uneven filling of the orbitals or slight distortion can give a site a gradient or an asymmetry that the structure's symmetry forbids. Where it makes a site's atoms differ, the largest is given. An NQR line leaves out the hyperfine field of that order, which would split it.", "The remaining notes are on the crystal's structure and ground state.", "r²SCAN puts the magnetic metals Cr, Fe and Co too low in energy beside many of their compounds, so one that has been made can seem unstable, most of all where that element is among its competing phases.", "r²SCAN can give a metal moments that are too large, or that the real one lacks, and can choose the wrong order."], "caution": "Some of these results are doubtful; see the notes after them.", "structure": {"cell": {"a": 3.033, "c": 12.147}, "sites": [["Ti", "2g", 0, 0, 0.1316], ["Ti", "2g", 0, 0, 0.3777], ["Mo", "1c", 0.5, 0.5, 0], ["Co", "1d", 0.5, 0.5, 0.5], ["Co", "2h", 0.5, 0.5, 0.2586]], "relaxed_in": "r²SCAN", "starting_structure": "a calculated one from the Alexandria database"}, "values": {"sites": {"Ti1": {"Vzz_1e21_V_per_m2": 0.98, "asymmetry": 0.0, "isotope": "49Ti", "quadrupole_coupling_size_MHz": 5.82, "highest_NQR_line_MHz": 1.25}, "Ti2": {"Vzz_1e21_V_per_m2": 0.36, "asymmetry": 0.0, "isotope": "49Ti", "quadrupole_coupling_size_MHz": 2.18, "highest_NQR_line_MHz": 0.467}, "Mo": {"Vzz_1e21_V_per_m2": 4.72, "asymmetry": 0.0, "isotope": "95Mo", "quadrupole_coupling_size_MHz": 2.51, "highest_NQR_line_MHz": 0.753}, "Co1": {"Vzz_1e21_V_per_m2": -0.87, "asymmetry": 0.0, "Vzz_axis": "along c", "isotope": "59Co", "quadrupole_coupling_size_MHz": 8.86, "highest_NQR_line_MHz": 1.9}, "Co2": {"Vzz_1e21_V_per_m2": -2.52, "asymmetry": 0.0, "Vzz_axis": "along c", "isotope": "59Co", "quadrupole_coupling_size_MHz": 25.6, "highest_NQR_line_MHz": 5.49}}}, "ground_state": {"method": "r²SCAN", "program": "dft", "energy_above_hull_meV_per_atom": 30, "magnetic_order": "ferromagnetic", "kind_of_order_is_decided_in_this_method": false}, "notes_on_the_results": {"notes": ["By Löwdin's projections, Co1's d orbitals hold 7.78 electrons, and dxy + dx²−y² − (dxz + dyz)/2 − dz² is −0.02, with z along the axis of Vzz; Co2's d orbitals hold 7.81 electrons, and dxy + dx²−y² − (dxz + dyz)/2 − dz² is −0.03, with z along the axis of Vzz. These counts move charge from anions to cations, so they compare only between sites with like neighbours, and to about 0.03 electron. A positive imbalance makes Vzz more positive, but uneven p orbitals, which aren't counted, often outweigh it.", "At Ti1, Ti2 and Mo, a coarser mesh of k-points may change the gradient by up to a quarter, or by 0.04 × 10²¹ V/m² where it is small.", "The remaining notes are on the crystal's structure and ground state.", "The magnetic order is undecided, since the lowest states are too close to rank with confidence."]}, "run_times": {"this_property": ["r²SCAN single point with electric field gradients, 2 runs (8 atoms, spin-polarised): 57 s (1,734 k-points) and 74 s (3,528 k-points) on 16 vCPUs (AMD EPYC).", "r²SCAN single point (8 atoms, 784 k-points, spin-polarised): 1.7 min on 4 vCPUs (AMD EPYC).", "Together these used 42 vCPU-minutes."]}}